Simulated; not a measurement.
{"formula": "CeBr8", "space_group": "C2/c", "property": "electric field gradients and quadrupole couplings", "method": {"name": "r²SCAN+rVV10", "program": "dft", "known_error": "In our tests on 74 crystals, 83 quadrupole couplings of various elements lay typically 10% from the measured ones, and within 25% four times in five, though small ones can be far off."}, "notes": ["The gradients are for atoms at rest. Vzz is the tensor's principal value of largest size. A coupling is the size of eQVzz/h, for the isotope's tabulated quadrupole moment Q (Stone, IAEA, INDC(NDS)-0833, 2021). A site's number counts its element's sites in the structure's order.", "Spin–orbit coupling is left out, which can move the gradients at and beside Ce. In our tests it moved some heavy elements' by next to nothing, and Bi's in Bi₂Se₃ by over half.", "The remaining notes are on the crystal's structure and ground state.", "r²SCAN leaves the 4f electron of trivalent Ce at the Fermi level, which can make an insulator a metal. A partly filled 4f shell has several states in r²SCAN, and a calculation can end in one that is up to 0.1 eV per atom above the lowest."], "caution": "The crystal's structure or ground state is in some doubt; see the notes after the results.", "structure": {"cell": {"a": 13.669, "b": 12.777, "c": 7.315, "beta": 91.47}, "sites": [["Ce", "4e", 0, 0.095, 0.25], ["Br", "8f", 0.1094, 0.0738, 0.9246], ["Br", "8f", 0.1273, 0.2318, 0.3895], ["Br", "8f", 0.1293, 0.3625, 0.8906], ["Br", "8f", 0.1292, 0.5004, 0.14]], "relaxed_in": "r²SCAN+rVV10", "starting_structure": "a guess, made by putting other elements into another crystal's structure, and relaxing or resizing it with learned potentials"}, "values": {"sites": {"Ce": {"Vzz_1e21_V_per_m2": null}, "Br1": {"Vzz_1e21_V_per_m2": -9.93, "asymmetry": 0.42, "Vzz_axis": "at 89° to its shortest bond (to Ce)", "isotope": "79Br", "quadrupole_coupling_size_MHz": 74.1, "highest_NQR_line_MHz": 38.1}, "Br2": {"Vzz_1e21_V_per_m2": 4.76, "asymmetry": 0.68, "Vzz_axis": "towards a neighbouring Ce", "isotope": "79Br", "quadrupole_coupling_size_MHz": 35.5, "highest_NQR_line_MHz": 19.1}, "Br3": {"Vzz_1e21_V_per_m2": -55.0, "asymmetry": 0.18, "Vzz_axis": "along a", "isotope": "79Br", "quadrupole_coupling_size_MHz": 410, "highest_NQR_line_MHz": 206}, "Br4": {"Vzz_1e21_V_per_m2": 117, "asymmetry": 0.03, "Vzz_axis": "towards a neighbouring Br", "isotope": "79Br", "quadrupole_coupling_size_MHz": 873, "highest_NQR_line_MHz": 437}}}, "ground_state": {"method": "r²SCAN+rVV10", "program": "dft", "energy_above_hull_meV_per_atom": 46, "magnetic_order": "none"}, "notes_on_the_results": {"notes": ["In 10²¹ V/m², Vzz comes out as +6.3 (asymmetry 0.71) at Ce. That isn't given as a value, since the f shell may be partly filled, and this calculation can't be relied on for which of its orbitals are filled.", "By Löwdin's projections, Br1's p orbital along the axis of Vzz holds 1.83 electrons, and the two across it 1.71 each on average; Br3's p orbital along the axis of Vzz holds 1.99 electrons, and the two across it 1.50 each on average; Br4's p orbital along the axis of Vzz holds 1.02 electrons, and the two across it 1.98 each on average. These counts move charge from anions to cations, so they compare only between sites with like neighbours, and to about 0.03 electron. In our tests such counts followed large changes of a gradient, but not always those of about 10%.", "The remaining notes are on the crystal's structure and ground state.", "The crystal's relaxation moved far from the starting structure.", "At its size, the gap in r²SCAN+rVV10 is typically 20 to 40% too narrow, by our tests, and can be under half the real one.", "Its Ce comes out tetravalent, with no moment, which is doubtful in a compound without N, O, F or Cl: in our tests Ce was trivalent in all 30 such compounds that had a gap and a measured structure, though most of their formulas ask for that. So the real crystal, if it exists, may have moments on Ce, and then a narrower gap or none, whatever the method's usual error."]}, "run_times": {"this_property": ["r²SCAN+rVV10 single point with electric field gradients (18 atoms, 64 k-points): 48 s on 16 vCPUs (AMD EPYC).", "r²SCAN+rVV10 single point (18 atoms, 64 k-points): 78 s on 16 vCPUs (Intel Xeon).", "Together these used 34 vCPU-minutes."]}}